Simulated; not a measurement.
{"material": "amorphous Ge₂₇As₂₅Te₂₉Se₁₉", "family": "infrared chalcogenide glasses", "design": {"base": "Ge", "second": "Te", "second_percent": 29, "third": "Se", "third_percent": 19, "fourth": "As", "fourth_percent": 25}, "nominal_atomic_percent": {"As": 25.0, "Ge": 27.0, "Se": 19.0, "Te": 29.0}, "method": "One cell of this glass, which learned potentials quenched from the melt and DFT then relaxed. One cell's values scatter about the glass's. The melts were cooled under a load, which was chosen to bring six trial glasses near their measured densities. So fast a quench leaves more disorder than a real glass has, and the composition may really crystallise or unmix. VASP then calculated the cells in r²SCAN+rVV10 at one k-point, without spin. A cell counts as relaxed if no force is over 0.15 eV/Å. A learned potential proposes how the ions follow a strain or a field, and directions in which it slides are pinned. That can leave one cell's modulus a fifth too high. The moduli are Voigt's averages, an upper bound. Neighbours are counted within 0.4 Å of the sum of their covalent radii but not across four-membered rings, and their means are over the atoms. The mean bond length averages each kind of bond's median. The formation energy is from the elements' crystals and molecules, whose runs had their own cutoff and k-meshes, with no correction. The electrons' responses are plain r²SCAN's. The spectrum is of independent electrons on a finer mesh, with the empty bands raised by HSE06's shift. Tauc's line is fitted where α is 100,000 to 400,000 per cm. The index is at 1550 nm, from that spectrum alone. The index leaves out the defects' absorption, below the Tauc gap or under 0.25 eV in r²SCAN. A nearly gapless cell's index can be a fifth from the others'.", "check_against_measurements": {"summary": "Against measurements on chalcogenide films and glasses, this method's mean error, and its root-mean-square error in a change, were: density 3% low and 4% (32 cases, and 1 with no value); Young's modulus 14% low and 20% (32 cases); index 7% high and 11% (18 cases); dielectric constant κ 4% high and 24% (8 cases, and 2 with no value); Tauc gap 22% low and 29% (27 cases). Over amorphous materials of all sorts, they were 1% high and 2% for 50 bond lengths, and 1% high and 13% for 53 coordination numbers. Between like materials the Tauc gap did no better than predicting no change. There were too few cases to judge dielectric constant κ. No formation energy or thermal conductivity was compared.", "properties": {"density": {"bar": "met", "least_change_taken_as_resolved": "10%"}, "Young's modulus": {"bar": "missed, with an error in a change of 20%, against a bar of 13% and 44% for predicting no change", "least_change_taken_as_resolved": "22%"}, "refractive index": {"bar": "missed, with an error in a change of 11%, against a bar of 3.5% and 22% for predicting no change", "least_change_taken_as_resolved": "13%"}, "mean bond length": {"bar": "missed, with an error in a change of 2.7% among films, against a bar of 2% and 22% for predicting no change", "least_change_taken_as_resolved": "4%"}, "mean coordination number": {"bar": "missed, with an error in a change of 13% (15% among films), against a bar of 10% and 69% for predicting no change", "least_change_taken_as_resolved": "17%"}}, "failed": {"Tauc gap, between like materials": "an error in a change of 29%, against a bar of 9% and 24% for predicting no change"}}, "atoms_in_the_cell": {"As": 26, "Ge": 28, "Se": 20, "Te": 30}, "density_g_per_cm3": 4.955, "youngs_modulus_gpa": 22.111, "mean_coordination": 2.808, "mean_bond_length_angstrom": 2.544, "formation_energy_ev_per_atom": 0.016, "bulk_modulus_gpa": 17.509, "shear_modulus_gpa": 8.573, "failures": [], "structure_from_the_learned_potential": {"cubic_cell_side_angstrom": 14.511, "positions_angstrom": {"As": [[4.319, 1.06, 6.247], [0.509, 11.059, 3.08], [13.5, 11.182, 5.472], [9.097, 4.038, 4.565], [9.078, 4.139, 1.988], [0.999, 9.931, 6.196], [11.101, 5.495, 4.647], [11.308, 10.694, 13.696], [2.001, 11.875, 7.378], [12.044, 2.134, 2.754], [8.061, 7.618, 9.271], [11.3, 8.369, 1.546], [10.878, 12.835, 6.724], [11.842, 9.317, 5.711], [3.994, 0.87, 8.716], [10.314, 10.465, 7.304], [5.559, 5.382, 2.674], [7.814, 5.35, 10.336], [2.59, 3.198, 0.058], [12.132, 4.597, 2.507], [2.543, 7.428, 0.735], [4.676, 3.874, 11.352], [8.024, 10.356, 6.295], [10.174, 2.127, 1.149], [12.136, 6.398, 10.659], [12.085, 1.977, 6.634]], "Ge": [[10.847, 12.878, 0.325], [4.475, 13.8, 0.659], [4.044, 11.677, 12.337], [1.807, 8.457, 9.774], [12.919, 13.659, 12.129], [12.097, 11.976, 10.422], [1.484, 8.767, 2.578], [3.161, 6.827, 12.315], [12.457, 3.872, 14.006], [4.739, 10.774, 4.199], [4.323, 11.388, 6.595], [2.009, 5.136, 1.54], [2.807, 10.683, 9.325], [5.446, 1.614, 12.032], [11.829, 8.639, 9.327], [10.572, 2.137, 4.72], [8.546, 0.563, 2.203], [4.537, 7.54, 2.201], [4.207, 3.301, 8.977], [6.026, 4.16, 7.481], [10.417, 9.381, 3.644], [12.237, 7.182, 13.124], [7.125, 3.101, 0.637], [10.119, 4.973, 11.033], [12.778, 3.094, 11.526], [5.338, 10.269, 14.354], [7.956, 7.845, 5.923], [14.393, 12.869, 1.444]], "Se": [[8.103, 3.808, 8.544], [4.843, 9.359, 12.178], [11.102, 0.145, 13.256], [3.163, 11.372, 0.111], [13.178, 9.967, 10.995], [3.49, 4.435, 3.388], [9.532, 9.461, 0.25], [3.631, 0.533, 13.194], [6.266, 1.375, 2.073], [13.775, 4.776, 10.072], [12.991, 9.856, 0.7], [8.55, 12.961, 1.04], [6.129, 2.594, 5.71], [6.36, 8.927, 1.472], [14.046, 5.703, 13.948], [1.072, 8.11, 11.975], [7.604, 1.965, 13.069], [14.378, 12.38, 13.599], [10.64, 2.725, 10.517], [2.382, 12.421, 10.892]], "Te": [[10.098, 5.373, 13.611], [13.128, 12.615, 8.054], [13.894, 7.576, 3.599], [12.481, 4.55, 6.701], [2.019, 4.215, 7.961], [5.716, 6.551, 6.34], [14.236, 0.995, 10.909], [1.665, 0.235, 2.022], [0.113, 4.822, 3.481], [5.839, 13.46, 6.008], [9.615, 8.611, 11.124], [14.202, 1.322, 5.147], [6.23, 0.239, 9.961], [8.504, 11.148, 3.881], [12.073, 13.243, 2.599], [2.552, 12.412, 3.98], [3.358, 8.389, 4.418], [9.457, 11.866, 10.3], [3.718, 6.74, 9.601], [9.515, 14.101, 8.558], [9.045, 0.085, 4.693], [2.133, 4.101, 12.124], [0.987, 1.579, 7.593], [9.797, 6.872, 7.427], [0.101, 8.028, 7.821], [5.331, 10.412, 8.801], [8.628, 7.388, 3.458], [5.514, 5.036, 0.041], [6.388, 12.539, 13.341], [0.268, 1.999, 0.318]]}}, "structure_relaxed_by_dft": {"cubic_cell_side_angstrom": 14.654, "positions_angstrom": {"As": [[4.243, 1.139, 6.398], [0.32, 10.971, 3.146], [13.684, 11.071, 5.447], [9.254, 3.946, 4.594], [9.1, 4.118, 2.008], [1.047, 9.909, 6.35], [11.228, 5.463, 4.656], [11.624, 10.941, 13.8], [1.95, 11.938, 7.476], [12.117, 2.11, 2.58], [8.189, 7.65, 9.329], [11.465, 8.495, 1.46], [10.874, 12.657, 6.607], [11.916, 9.255, 5.719], [4.047, 0.844, 8.891], [10.372, 10.333, 7.369], [5.51, 5.518, 2.647], [7.941, 5.419, 10.444], [2.697, 3.45, 0.141], [12.16, 4.625, 2.433], [2.445, 7.734, 0.823], [4.69, 3.95, 11.448], [8.052, 10.268, 6.354], [10.183, 2.132, 1.066], [12.26, 6.598, 10.889], [12.255, 1.843, 6.56]], "Ge": [[11.111, 13.091, 0.332], [4.613, 13.986, 0.734], [4.06, 11.79, 12.524], [1.91, 8.621, 9.959], [12.956, 13.931, 12.085], [12.124, 12.239, 10.384], [1.399, 8.717, 2.903], [3.161, 7.029, 12.566], [12.67, 3.837, 14.091], [4.736, 10.934, 4.249], [4.298, 11.532, 6.664], [1.952, 5.393, 1.5], [2.882, 10.847, 9.446], [5.51, 1.717, 12.203], [11.871, 8.787, 9.485], [10.752, 2.053, 4.62], [8.648, 0.478, 2.121], [4.528, 7.72, 2.193], [4.174, 3.295, 9.102], [6.018, 4.152, 7.612], [10.535, 9.461, 3.625], [12.268, 7.182, 13.43], [7.163, 3.122, 0.634], [10.295, 5.04, 11.079], [12.992, 3.265, 11.607], [5.394, 10.441, 14.516], [8.073, 7.776, 5.955], [0.16, 12.869, 1.283]], "Se": [[8.119, 3.826, 8.662], [4.896, 9.486, 12.347], [11.16, 0.219, 13.336], [3.188, 11.488, 0.142], [13.212, 10.225, 11.038], [3.416, 4.642, 3.366], [9.775, 9.604, 0.171], [3.765, 0.702, 13.483], [6.327, 1.307, 1.992], [13.969, 5.055, 10.254], [13.213, 10.013, 0.701], [8.766, 13.003, 1.024], [6.109, 2.592, 5.827], [6.407, 9.054, 1.466], [14.198, 5.76, 14.04], [1.1, 8.318, 12.14], [7.69, 2.108, 13.173], [14.258, 12.549, 13.525], [10.906, 2.827, 10.474], [2.487, 12.611, 11.037]], "Te": [[10.236, 5.238, 13.69], [13.115, 12.672, 7.98], [14.137, 7.392, 4.026], [12.605, 4.416, 6.671], [1.922, 4.113, 8.1], [5.777, 6.594, 6.526], [14.591, 1.178, 11.332], [1.895, 0.228, 2.145], [0.025, 4.659, 3.243], [5.628, 13.661, 5.807], [9.647, 8.679, 11.24], [14.478, 1.147, 5.255], [6.31, 0.318, 10.133], [8.535, 11.171, 4.002], [12.457, 13.451, 2.536], [2.409, 12.352, 4.038], [3.496, 8.489, 4.512], [9.48, 12.075, 10.247], [3.873, 6.927, 9.893], [9.433, 14.054, 8.294], [9.094, 0.095, 4.623], [2.172, 4.246, 12.307], [0.745, 1.561, 7.862], [9.958, 6.885, 7.509], [0.154, 8.129, 8.072], [5.408, 10.639, 8.882], [8.81, 7.387, 3.492], [5.612, 5.1, 0.05], [6.426, 12.695, 13.411], [0.42, 2.252, 0.8]]}}, "run_times": ["melt and quench on a learned NEP in LAMMPS, and an anneal on PET-MAD-S 1.6, 6 runs (96 to 104 atoms): 1,027 to 1,681 s each on 4 vCPUs (AMD EPYC).", "r²SCAN+rVV10 relaxation in VASP, 6 runs (96 to 104 atoms): 466 to 2,291 s each on 16 vCPUs (AMD EPYC).", "r²SCAN response to a field in VASP, 4 runs (96 to 104 atoms): 2,723 to 4,114 s each on 16 vCPUs (AMD EPYC).", "r²SCAN+rVV10 force constants in VASP, 4 runs (96 to 104 atoms): 409 to 952 s each on 16 vCPUs (AMD EPYC, Intel Xeon).", "r²SCAN+rVV10 elastic constants in VASP, 6 runs (96 to 104 atoms): 875 to 1,734 s each on 16 vCPUs (AMD EPYC, Intel Xeon).", "HSE06 levels in VASP, 4 runs (96 to 104 atoms): 191 to 206 s each on 16 vCPUs (AMD EPYC, Intel Xeon).", "r²SCAN optical spectrum in VASP, 4 runs (96 to 104 atoms): 421 to 758 s each on 16 vCPUs (AMD EPYC)."]}